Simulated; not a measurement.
{"formula": "Ba6SbB3S12", "space_group": "P2_1/c", "property": "the gap and the moments in a hybrid functional", "method": {"name": "a hybrid functional, starting from the crystal as relaxed in r²SCAN+rVV10", "program": "dft", "settings": {"hybrid": "r2SCANh"}, "run_in": "r²SCANh", "as_run": ["The DFT code calculated the crystal as relaxed in r²SCAN+rVV10, with no atom moved, in r²SCANh, which has 10% exact exchange at every range, with the rest of exchange and correlation from r²SCAN."], "in_general": "Bands and any moments are made self-consistent in the hybrid from the ground state's magnetic order, with atoms held and without spin–orbit coupling. The less a crystal screens, the more exact exchange it needs. In our tests against 125 nonmagnetic solids' measured gaps, HSE06 was mostly nearer where PBE0 gave under 5 eV, which averaged 0.5 too wide. PBE0 was nearer above. Beyond 6.5 eV both fell short. The DFT code gives the levels and the moments, and our own scripts find the band edges among them."}, "notes": ["The DFT code calculated the crystal as relaxed in r²SCAN+rVV10, with no atom moved, in r²SCANh, which has 10% exact exchange at every range, with the rest of exchange and correlation from r²SCAN."], "structure": {"cell": {"a": 12.895, "b": 21.103, "c": 8.396, "beta": 101.65}, "sites": [["Ba", "4e", 0.0121, 0.1588, 0.3728], ["Ba", "4e", 0.1091, 0.6316, 0.658], ["Ba", "4e", 0.2642, 0.0825, 0.0585], ["Ba", "4e", 0.2694, 0.0129, 0.5495], ["Ba", "4e", 0.3678, 0.6376, 0.4047], ["Ba", "4e", 0.485, 0.6669, 0.9702], ["Sb", "4e", 0.2607, 0.248, 0.2368], ["B", "4e", 0.0568, 0.0056, 0.7688], ["B", "4e", 0.2357, 0.7201, 0.0274], ["B", "4e", 0.471, 0.5315, 0.7335], ["S", "4e", 0.0784, 0.0194, 0.2382], ["S", "4e", 0.0922, 0.0849, 0.71], ["S", "4e", 0.1119, 0.2046, 0.0369], ["S", "4e", 0.1317, 0.7384, 0.3929], ["S", "4e", 0.1654, 0.5483, 0.3458], ["S", "4e", 0.2301, 0.6343, 0.0315], ["S", "4e", 0.2636, 0.1536, 0.4172], ["S", "4e", 0.3359, 0.5566, 0.7295], ["S", "4e", 0.3447, 0.7397, 0.6598], ["S", "4e", 0.4096, 0.2062, 0.1272], ["S", "4e", 0.4344, 0.4113, 0.315], ["S", "4e", 0.4939, 0.5493, 0.2042]], "relaxed_in": "r²SCAN+rVV10", "starting_structure": "a measured one from the Crystallography Open Database"}, "values": {"band_gap_by_r²SCANh_in_eV": 3.4}, "notes_on_the_results": {"notes": ["Band gap (r²SCANh): 3.40 eV, indirect, from a point near k = (0.23, 0, −0.39) to the zone-boundary point k = (0.5, 0, 0). The least direct gap is 3.42 eV, at a point near k = (0.15, 0, −0.16). r²SCAN+rVV10's own gap is 2.81 eV, and direct. Here k is in the reciprocal axes of the conventional cell."]}, "run_times": {"this_calculation": ["r²SCANh single point with band energies (88 atoms, 3 k-points, bands at 3 k-points): 4.8 min on 32 vCPUs (Intel Xeon)."]}}